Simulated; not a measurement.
{"formula": "Hf2Ga3Al3", "space_group": "Pmmm", "property": "relaxed structure and formation energy", "method": {"name": "r²SCAN", "program": "dft", "known_error": "On alloys and other crystals with few anions or none in our tests, it missed measured formation enthalpies by 0.05 eV per atom and volumes by 1.5% on average. Its competing phases and elements may have used any of our builds. Put on one zero, their energies agreed within 0.13 meV per atom in nine of ten, but about one magnetic run in fifty ended in another state."}, "notes": ["A learned potential took the relaxation's first steps, and DFT finished it. No distortion of lower symmetry was looked for, except any that an order of spins or orbitals brings, so the crystal may be unstable against one.", "The values with spin–orbit coupling rest on a further run, with no atom moved. All the others leave it out.", "The hull is built from a list of measured and predicted phases of these elements, in the same method. Most of those were relaxed by a learned potential and then loosely by DFT, which in a few left the potential's cell as it was.", "In our tests the cohesive energies of 22 transition metals missed by 0.4 eV per atom on average, and a compound carries its elements' errors in proportion.", "The states at the Fermi level are averaged over about 0.1 eV.", "A label such as Ga1 counts that element's sites, in the structure's order.", "The formation energy is relative to hcp Hf, α-Ga and fcc Al.", "Our list of phases has no other structure of this formula, so none was compared."], "values": {"formation_energy_eV_per_atom": -0.385, "energy_above_hull_meV_per_atom": 63, "cohesive_energy_eV_per_atom": 4.39, "band_gap_eV": 0.0, "states_at_fermi_level_per_eV_per_atom": 0.41, "unenhanced_sommerfeld_coefficient_mJ_per_K2_per_mol_of_atoms": 0.98, "density_g_per_cm3": 8.05, "volume_Å3_per_atom": 16.68, "magnetic_order": "none", "formation_energy_with_spin_orbit_eV_per_atom": -0.384, "band_gap_with_spin_orbit_eV": 0.0, "states_at_fermi_level_with_spin_orbit_per_eV_per_atom": 0.41, "dimensions_of_bonding": 3, "is_polar": false, "nearest_neighbours_Å": {"Ga–Al": 2.81, "Hf–Ga": 2.83, "Hf–Al": 2.85}, "neighbours": {"Hf": "6 Ga (2 at 2.83 and 4 at 2.85 Å) and 6 Al (2 at 2.85, 2 at 2.90 and 2 at 2.92 Å) [cuboctahedron]", "Ga1": "4 Hf at 2.83 Å, 4 Al at 2.85 Å and 4 Ga at 2.94 Å [cuboctahedron]", "Ga2": "6 Al (2 at 2.81, 2 at 2.83 and 2 at 2.93 Å), 4 Hf at 2.85 Å and 2 Ga at 2.94 Å [cuboctahedron]", "Al1": "4 Ga at 2.83 Å, 4 Al at 2.85 Å and 4 Hf at 2.90 Å [cuboctahedron]", "Al2": "4 Hf at 2.85 Å and 8 Ga (4 at 2.85 and 4 at 2.93 Å) [cuboctahedron]", "Al3": "4 Ga at 2.81 Å, 4 Al at 2.85 Å and 4 Hf at 2.92 Å [cuboctahedron]"}, "lowest_mixture_of_other_formulas": [{"formula": "HfGaAl2", "space_group": "I4/mmm", "share_of_atoms": 0.5, "formation_energy_eV_per_atom": -0.451, "structure_is_from": "Alexandria"}, {"formula": "HfGa2Al", "space_group": "I-4m2", "share_of_atoms": 0.5, "formation_energy_eV_per_atom": -0.445, "structure_is_by_analogy": true}], "energy_above_that_mixture_meV_per_atom": 63}, "structure": {"cell": {"a": 4.007, "b": 4.059, "c": 8.202}, "sites": [["Hf", "2q", 0, 0, 0.2439], ["Ga", "1b", 0.5, 0, 0], ["Ga", "2t", 0.5, 0.5, 0.2599], ["Al", "1d", 0.5, 0, 0.5], ["Al", "1e", 0, 0.5, 0], ["Al", "1g", 0, 0.5, 0.5]], "relaxed_in": "r²SCAN", "before_relaxation": {"source": "a calculated one from the Alexandria database", "space_group": "Pmmm", "cell": {"a": 4.059, "b": 4.095, "c": 8.237}, "sites": [["Hf", "2q", 0, 0, 0.2474], ["Ga", "1b", 0.5, 0, 0], ["Ga", "2t", 0.5, 0.5, 0.2576], ["Al", "1d", 0.5, 0, 0.5], ["Al", "1e", 0, 0.5, 0], ["Al", "1g", 0, 0.5, 0.5]]}}, "notes_on_the_results": {"notes": ["No lower state came from starting with parallel or opposed spins."]}, "run_times": {"relaxation_and_ground_state": ["The learned potential PET-MAD, first guess at the structure, which DFT may not use (8 atoms): 10 s on 4 vCPUs (Intel Xeon).", "r²SCAN single point, 10 runs: from 9 s (8 atoms, 216 k-points, light settings) to 22 s (8 atoms, 648 k-points) on 4 vCPUs, summing to 2.5 min.", "r²SCAN single point, 2 runs (16 atoms, spin-polarised, light settings): 8 s (147 k-points) and 8 s (144 k-points) on 16 vCPUs (AMD EPYC).", "r²SCAN relaxation, 2 runs (8 atoms): 9 s (294 k-points, 5 steps) and 13 s (648 k-points, 4 steps) on 16 vCPUs (AMD EPYC).", "r²SCAN single point with band energies (8 atoms, 320 k-points, bands at 290 k-points): 9 s on 16 vCPUs (AMD EPYC).", "r²SCAN single point with density of states (8 atoms, 128 k-points, 1,024-point k-mesh for the density of states): 19 s on 4 vCPUs (AMD EPYC).", "r²SCAN+SOC single point with density of states (8 atoms, 128 k-points, 1,024-point k-mesh for the density of states): 20 s on 16 vCPUs (AMD EPYC).", "Together these used 30 vCPU-minutes."]}}